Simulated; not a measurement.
{"formula": "CuMoTeO6", "space_group": "P2_12_12", "property": "lattice thermal conductivity", "of": {"temperature_K": 300}, "method": {"name": "the phonons' Boltzmann equation with three-phonon, four-phonon and isotope scattering but none by spins, and wave-like tunnelling between branches, on forces from r²SCAN+rVV10", "program": "The DFT code, phono3py 4.13 and FourPhonon 1.3, with our own scripts for the force constants", "known_error": "In our test of r²SCAN+rVV10 near 300 K on 14 crystals of layers or chains, and none of molecules, it was typically a factor of 1.4 from the measured value, and mostly too high. None of those was a metal or a magnet, or held hydrogen."}, "notes": ["The crystal is taken as perfectly ordered, and any mixing of its elements on one kind of site, as in a solid solution, would usually lower the conductivity, and greatly if their masses differ widely.", "The conductivity is a mean over directions, for the perfect lattice as it is at 0 K, whether or not that survives to this temperature.", "The force constants were fitted to the forces in 78 randomly displaced supercells, with Born charges found by perturbation theory with PBEsol+U, on the crystal as relaxed in that, with a U of 7 eV on Cu and 4.38 eV on Mo.", "The forces are those of the ferromagnetic state that was calculated, at 0 K. Heat that the spins carry is left out, and so is their scattering of phonons. That scattering would lower the lattice's part, above all where the spins are disordered. In our test at 300 K, MnF₂, MnO and MnTe, and NiO and Fe₂O₃ with a U, came out at 0.7 to 1.4 times their measured conductivities, but Cr₂O₃ at 3.4 times.", "The strongest bonds set the cubic forces' share, which says little of a loosely held atom.", "The carriers' medians are weighted by the heat that each mode carries, and that of the free path needn't be the product of the other two. These medians follow whichever modes still carry the heat, so more scattering can raise them.", "Branches are counted from the lowest at each wavevector.", "The phonons' mesh has 405 wavevectors, and a listed mode's share of the heat is that of all its equivalent wavevectors together. The modes nearest Γ also stand for the longer waves that the mesh misses, so their shares, and those of the lowest frequencies, depend on the mesh. The four-phonon rates are sampled at random, so the lifetime and share of a mode that is scattered mostly that way can be far off.", "Tunnelling between branches is in the conductivity, and is left out of the shares of the heat and of the medians.", "An element's sites are numbered in the order in which the structure lists them.", "The heat capacity and the diffusivity too are the vibrations' alone.", "Wavevectors q are in the reciprocal axes of the conventional cell.", "The values leave out spin–orbit coupling.", "The remaining notes are on the crystal's structure and ground state.", "r²SCAN binds monovalent Cu in oxides too weakly against divalent Cu and the metal, by about 0.1 eV for each Cu atom in our test against measurement. So it makes Cu₂O unstable against CuO and Cu, though the real one is stable.", "Without a U, the gap in r²SCAN+rVV10 of a compound with moments on an open d shell can be several times too narrow.", "r²SCAN+rVV10 can choose the wrong magnetic order, or give one to a crystal that really has none."], "caution": "Some of these results are doubtful; see the notes after them.", "values": {"conductivity_W_per_m_K": 2.4, "conductivity_by_axis_W_per_m_K": {"a": 3.1, "b": 3.1, "c": null}, "isotopically_pure_conductivity_W_per_m_K": 2.5, "conductivity_in_100_nm_grains_W_per_m_K": 2.0, "frequency_below_which_heat_is_carried_in_100_nm_grains_cm-1": {"50%": 61, "90%": 258}, "percent_of_heat_by_the_lowest_three_branches_in_100_nm_grains": 58, "lattice_thermal_diffusivity_mm2_per_s": 0.98, "isochoric_heat_capacity_MJ_per_m3_K": 2.48, "heat_carriers": {"median_free_path_nm": 11, "median_speed_km_per_s": 2.2, "median_lifetime_ps": 5.2, "percent_of_heat_capacity_that_carries_half_the_heat": 1.2}, "frequency_below_which_heat_is_carried_cm-1": {"50%": 50, "90%": 210}, "percent_of_heat_by_frequency_cm-1": {"0 to 50": 49, "50 to 100": 29, "100 to 150": 7, "150 to 200": 4, "200 to 250": 2, "250 to 300": 2, "300 to 350": 1, "over 350": 5}, "percent_of_heat_by_branch": {"1": 22, "2": 26, "3": 19, "4": 4, "5": 5, "6": 4, "7 to 54": 20}, "modes_that_carry_the_most_heat": [{"branch": 3, "at": "q = (0, 1/9, 0)", "equivalent_wavevectors": 2, "frequency_cm-1": 33, "speed_km_per_s": 4.4, "lifetime_ps": 22, "percent_of_heat": 3.2}, {"branch": 2, "at": "q = (1/9, 1/9, 0)", "equivalent_wavevectors": 4, "frequency_cm-1": 27, "speed_km_per_s": 2.5, "lifetime_ps": 35, "percent_of_heat": 3.1}, {"branch": 3, "at": "q = (0, 0, 1/5)", "equivalent_wavevectors": 2, "frequency_cm-1": 31, "speed_km_per_s": 3.7, "lifetime_ps": 26, "percent_of_heat": 3.1}, {"branch": 3, "at": "q = (1/9, 0, 0)", "equivalent_wavevectors": 2, "frequency_cm-1": 41, "speed_km_per_s": 4.7, "lifetime_ps": 14, "percent_of_heat": 2.7}, {"branch": 3, "at": "q = (0, 1/9, 1/5)", "equivalent_wavevectors": 4, "frequency_cm-1": 39, "speed_km_per_s": 3.5, "lifetime_ps": 15, "percent_of_heat": 2.6}, {"branch": 2, "at": "q = (0, 1/9, 1/5)", "equivalent_wavevectors": 4, "frequency_cm-1": 29, "speed_km_per_s": 2.7, "lifetime_ps": 22, "percent_of_heat": 2.2}, {"branch": 2, "at": "q = (1/9, 1/9, 1/5)", "equivalent_wavevectors": 8, "frequency_cm-1": 34, "speed_km_per_s": 2.5, "lifetime_ps": 13, "percent_of_heat": 2.0}, {"branch": 2, "at": "q = (0, 1/9, 0)", "equivalent_wavevectors": 2, "frequency_cm-1": 22, "speed_km_per_s": 3.0, "lifetime_ps": 30, "percent_of_heat": 1.9}], "heat_capacity_weighted_anharmonic_linewidth_percent_of_frequency": 3.2, "cubic_forces_at_classical_thermal_displacements_percent_of_harmonic": 15, "four_phonon_percent_of_heat_carrying_phonons_scattering": 16, "tunnelling_percent_of_conductivity": 18}, "structure": {"cell": {"a": 4.898, "b": 5.393, "c": 8.705}, "sites": [["Cu", "2a", 0, 0, 0.0295], ["Mo", "2b", 0, 0.5, 0.6969], ["Te", "2b", 0, 0.5, 0.2479], ["O", "4c", 0.1412, 0.2858, 0.5762], ["O", "4c", 0.2147, 0.1632, 0.2017], ["O", "4c", 0.2502, 0.1563, 0.8874]], "relaxed_in": "r²SCAN+rVV10", "starting_structure": "a calculated one from the Open Quantum Materials Database"}, "ground_state": {"method": "r²SCAN+rVV10", "program": "dft", "energy_above_hull_meV_per_atom": 25, "magnetic_order": "ferromagnetic", "kind_of_order_is_decided_in_this_method": false}, "notes_on_the_results": {"notes": ["The lowest value by direction isn't settled, since much of it is tunnelling between modes, which this method overestimates across weakly bound layers or chains. So only the highest counts as a value.", "The conductivity would be 18% higher without four-phonon scattering, and unchanged in the relaxation-time approximation.", "Our own correction for the longest sound waves, which phono3py's mesh samples poorly, gives 11% of the conductivity.", "The grains' walls are taken to scatter every phonon. The conductivity in grains includes 0.43 W/(m K) of tunnelling, which was calculated again with the walls' scattering added to the modes' widths.", "Tunnelling isn't calculated again for the mean values without four-phonon scattering and with one isotope of each element, but is held at 0.43 W/(m K).", "By the fitted force constants, the lowest optical mode at Γ is 49 cm⁻¹, with 46% of its kinetic energy on O (33% on O3), 33% on Te and 12% on Mo; and the lowest mode of the waves that double the cell, at q = (0, 0, 1/2), is 29 cm⁻¹, moving the atoms mostly along b, with 39% of its kinetic energy on Te, 21% on O, 21% on Mo and 19% on Cu. Under 40 cm⁻¹ the fit can be off by tens of cm⁻¹, and can hide a weak instability. A mode can be low because its atoms are heavy, so these shares needn't show which atom is held most loosely.", "A separate calculation of its harmonic spectrum, by frozen waves, found no imaginary mode at its own wavevectors.", "The remaining notes are on the crystal's structure and ground state.", "The magnetic order is undecided, since the lowest states are too close to rank with confidence."]}, "run_times": {"this_property": ["Drawing of randomly displaced supercells: 2 s on 4 vCPUs (AMD EPYC).", "r²SCAN+rVV10 single point, 82 runs (spin-polarised): from 16 s (54 atoms, 8 k-points) to 67 s (90 atoms, 2×2×2 k-mesh) on 16 vCPUs, summing to 51 min.", "PBEsol+U single point, 4 runs (18 atoms, spin-polarised): from 11 s (24 k-points, light settings) to 17 s (48 k-points) on 4 vCPUs (AMD EPYC), summing to 60 s.", "PBEsol+U search for the lowest filling of the orbitals, 2 runs (18 atoms, 18 k-points, spin-polarised, light settings): 15 to 44 s each on 4 vCPUs (AMD EPYC).", "PBEsol+U relaxation, 2 runs (18 atoms, spin-polarised): 21 s (180 k-points, 2 steps) and 31 s (48 k-points, 9 steps) on 16 vCPUs.", "PBEsol+U single point with band energies, 3 runs (18 atoms, 180 k-points, spin-polarised): from 17 s (bands at 10 k-points) to 28 s (bands at 72 k-points) on 16 vCPUs (AMD EPYC), summing to 67 s.", "PBEsol+U DFPT permittivity and Born charges with their ground state (18 atoms, 72 k-points, further k-points of its own for the field's response, spin-polarised): 68 s on 16 vCPUs (AMD EPYC).", "phono3py and FourPhonon, phonon Boltzmann transport with three-phonon scattering and randomly sampled four-phonon processes, after a fit of force constants to given forces (18 atoms, 405 three-phonon q-points): 3.4 min on 16 vCPUs (AMD EPYC).", "Together these used 15 vCPU-hours."]}}